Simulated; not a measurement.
{"film": "amorphous Ga–Zn oxide (Ga:Zn = 2:1)", "defect": "two H in an oxygen vacancy", "method": "Plane-wave PAW DFT in VASP 6.6.1, with the potentials In_d, Ga_d_GW, Zn, O and H, at 450 eV, in a periodic amorphous cell of about 72 metal atoms, made self-consistent at the one k-point (¼, ¼, ¼). Each run begins with a rough one in PBEsol, which in a charged cell gives a BRMIX warning, as it starts from neutral atoms. Every run is a single point at a structure that r²SCAN relaxed in our DFT code, in a cell that a learned potential had quenched. A defect's structure is a minimum from a search about one site. It needn't be the lowest there, nor its charge the stable one. The cell has one defect for about 100 O, and a uniform background cancels any charge. Its O are matched to the perfect film's by the least movement, which also names any vacant site, and a distance from the defect is from the nearest of that site and its H. r²SCAN and LAK are meta-GGAs, and HSE06 is a screened hybrid. A shift is a core electron's binding energy, as XPS sees it, less its element's mean in the perfect cell. An initial-state shift has no hole, and is that of the depth of r²SCAN's 1s level, for the metals too. A shift with the hole comes from the cost in total energy of taking an electron from one atom's O 1s, In 3d, Ga 2p or Zn 2p shell and out of the cell, while the valence electrons relax, without spin, and the atoms and the other core electrons are held. That cost less the 1s level's depth is set against its mean over eight O, or two atoms of that metal, drawn at random from the perfect cell, and the difference is added to the initial-state shift. A defect's cell is aligned with the perfect one on the levels of the half of the atoms that lie furthest from the defect. The atoms described are any hydroxyl's O, the nearest metal to any H on metal and, where electrons are trapped, the nearby metal or pair of metals whose spheres gain most s electrons in r²SCAN. Beside an H, those must also match the metals that hold the electrons in our DFT code. If that leaves no O or no metal, the most changed one is added, which is that within 4 Å whose 1s level the defect moves most, up or down. In, Ga and Zn count as bonded to O within 2.65, 2.35 and 2.5 Å, and to H within 2.45, 2.2 and 2.25, and H to O within 1.3.", "film's_making": "The film is modelled by 8 cubic, periodic and stoichiometric cells of 168 atoms, with no surface and no hydrogen of their own. A learned potential cooled each from a melt, at 10 K/ps from 1,900 to 700 K, at no pressure. r²SCAN relaxed the cells to zero pressure, though a cube keeps a shear stress of about 1 GPa, and aged them: it put a vacancy (neutral, and +2) or a proton at each O, or a hydride beside each metal atom, relaxed, undid that and relaxed again, and kept any form that was over 0.04 eV lower with no O–O or metal–metal bond. A wider search can still find lower ones. A sputtered or ALD film isn't made so, and its structure may differ.", "known_errors": "An initial-state shift can have the wrong sign beside a defect: in our first 450 or so defects, r²SCAN's hole added 0.4 to 1.0 eV at a hydroxyl, and took 0.3 to 1.0 eV from a metal with trapped electrons, 0.2 ± 0.1 from a hydride's metal and 0.1 ± 0.2 from an O beside a vacancy. Beside a charged defect that was alone, with no free carriers, the shifts would be roughly 0.2 eV higher for each positive charge and lower for each negative one, which can be 100% of them, and that isn't added. The few drawn atoms leave the zero of the shifts with a hole unsure by about 0.04 eV, or 8% of a shift of 0.5 eV. In five defects' cells, a cutoff of 600 eV or four k-points moved r²SCAN's shifts by at most 0.01 eV, or 2% of their mean size. Between gases, such shifts were within about 5% of those of PySCF with all electrons, though each metal had only two or three gases. No larger cell was tried, and no second code has repeated a film.", "lab_check": "Against hydroxyls' measured O 1s shifts in eight crystalline hydroxides and oxyhydroxides, r²SCAN's were 14% (0.16 eV) off on average, mostly too small, which passes our bar of 25%. LAK's and HSE06's were 12% off. In amorphous InGaZnO₄, ZnGa₂O₄ and ZnAl₂O₄, seven separations of O 1s from a metal's line, less the same in that metal's own oxide, were 92% (0.23 eV) off in r²SCAN, which misses that bar, though the sources themselves scatter by 0.1 to 0.3 eV. The shifts of metal–metal bonds in GaSe and InSe had the right sign and were 33% too small, but are too few for a test. No shift at a vacancy or a hydride was checked.", "series": "XPS shifts: pairs of H in oxygen vacancies in amorphous Ga–Zn oxide (Ga:Zn = 2:1)", "cell": {"name": "cell 4, site 104", "atoms_with_no_defect": "Ga48 Zn24 O96", "side_Å": 12.8, "film's_density_g/cm³": 5.08}, "charge": "0", "hydrogen_is": "two H on metals", "metals_about_the_vacant_site_in_the_perfect_film": "Ga2Zn", "atoms_within_4_Å_of_the_defect_or_described_below,_by_their_numbers_in_this_cell,_xyz_in_Å": "the vacant site: 0.95 2.13 0.22; H 167: 0.00 0.00 0.00; H 168: 0.50 2.43 0.50; Ga 18: 0.83 -0.85 -1.01; Ga 34: -0.47 3.35 -0.38; Zn 61: 1.30 1.58 2.09; Ga 47: 2.95 1.52 -0.64; O 87: 3.06 1.78 1.25; O 116: 2.31 2.72 -1.86; O 99: -0.05 4.89 1.48; O 136: 0.90 -0.25 2.58; O 163: -2.59 0.55 -0.73; O 106: 2.61 -0.23 -0.87; O 98: 0.13 -0.47 -2.73; O 102: -0.69 2.53 -2.01; Ga 10: -0.96 -0.45 2.59; O 128: 0.62 -2.65 -0.74; O 117: 0.77 2.92 3.27; O 153: -2.23 3.31 0.46; Zn 70: -1.53 0.75 -2.35; O 139: -1.77 1.09 2.20; O 84: 0.08 5.01 -1.07; O 123: -1.46 -2.11 1.84; Ga 43: 0.83 2.99 -2.91; Ga 13: 1.34 4.58 2.79; Zn 48: 0.10 -3.13 1.03; Ga 17: -2.85 1.51 0.79; Ga 16: -1.79 4.43 1.92; O 158: 2.93 4.52 1.90; Ga 32: 4.14 3.56 0.87; O 81: 4.64 2.44 -0.68", "atoms": [{"line": "O 1s of atom 87", "is": "the most changed O within 4 Å", "neighbours_(and_how_many_O_each_metal_has)": "Ga at 1.92 Å (4 O), Zn at 1.95 Å (3 O), Zn at 2.00 Å (4 O), Ga at 2.12 Å (5 O)", "from_the_defect_Å": 2.38, "in_the_perfect_film": "Ga at 1.82 Å (4 O), Zn at 1.85 Å (4 O), Zn at 1.91 Å (4 O)", "moved_from_there_Å": 0.72, "initial-state_shift_in_r²SCAN_eV": 0.67, "of_which_the_change_from_the_perfect_film_eV": 1.64, "shift_with_the_hole_eV": {"r²SCAN": 0.48, "LAK": 0.46, "HSE06": 0.49}}, {"line": "Ga 2p of atom 18", "is": "the nearest metal to an H on metal", "neighbours": "O at 1.84, 1.89 and 1.89 Å; H at 1.56 Å; nearest metal Zn at 3.15 Å", "from_the_defect_Å": 1.56, "in_the_perfect_film": "O at 1.81, 1.82, 1.85 and 1.96 Å; nearest metal Zn at 3.05 Å", "moved_from_there_Å": 1.29, "initial-state_shift_in_r²SCAN_eV": -0.14, "of_which_the_change_from_the_perfect_film_eV": 0.08, "shift_with_the_hole_eV": {"r²SCAN": -0.2, "LAK": -0.22, "HSE06": -0.22}}, {"line": "Ga 2p of atom 34", "is": "the nearest metal to an H on metal", "neighbours": "O at 1.84, 1.88 and 1.94 Å; H at 1.60 Å; nearest metal Ga at 2.86 Å", "from_the_defect_Å": 1.6, "in_the_perfect_film": "O at 1.84, 1.88, 1.89, 1.91 and 2.25 Å; nearest metal Ga at 2.84 Å", "moved_from_there_Å": 0.22, "initial-state_shift_in_r²SCAN_eV": 0.45, "of_which_the_change_from_the_perfect_film_eV": 0.4, "shift_with_the_hole_eV": {"r²SCAN": 0.26, "LAK": 0.29, "HSE06": 0.25}}], "other_atoms_within_4_Å": {"columns": "the atom (and its neighbours), its distance from the defect in Å, its initial-state shift in r²SCAN, and the change in that from the perfect film, in eV", "rows": ["Zn 61 (3 O and 1 H, was 4 O) 1.97 0.43 1.30", "Ga 47 (4 O) 2.26 0.48 0.85", "O 116 (Ga2Zn) 2.55 0.09 0.41", "O 99 (Ga3, was Ga4) 2.71 0.27 0.05", "O 136 (Ga2Zn) 2.75 0.38 0.20", "O 163 (GaZn2) 2.75 -0.58 -0.35", "O 106 (Ga2Zn) 2.77 0.12 0.15", "O 98 (Ga2Zn, was Ga2) 2.78 0.20 0.85", "O 102 (Ga2Zn) 2.78 -0.22 -0.05", "Ga 10 (4 O) 2.80 0.03 0.10", "O 128 (GaZn2) 2.82 -0.10 0.07", "O 117 (GaZn2) 2.82 -0.34 0.46", "O 153 (Ga3) 2.87 0.90 0.48", "Zn 70 (4 O, was 3 O) 2.91 -0.20 -0.54", "O 139 (Ga2) 3.03 -0.49 -0.18", "O 84 (Ga3) 3.05 0.10 0.12", "O 123 (GaZn3) 3.16 0.48 0.00", "Ga 43 (4 O) 3.25 -0.01 0.10", "Ga 13 (4 O) 3.25 -0.20 0.11", "Zn 48 (4 O) 3.30 0.05 0.01", "Ga 17 (4 O) 3.32 -0.08 -0.02", "Ga 16 (4 O) 3.36 0.45 0.26", "O 158 (Ga2Zn) 3.50 -0.22 0.00", "Ga 32 (5 O, was 4 O) 3.55 0.27 0.67", "O 81 (Ga3Zn, was Ga2Zn) 3.80 0.21 0.59"]}, "initial-state_shifts_in_r²SCAN_of_the_cell's_95_O": {"mean_change_from_the_perfect_film_of_the_16_within_4_Å_eV": 0.28, "greatest_eV": {"here": 0.92, "at_the_same_sites_in_the_perfect_film": 1.01}, "number_over_+0.8_eV": {"here": 3, "at_the_same_sites_in_the_perfect_film": 1}}, "mean_seconds_for_one_hole_on_16_vCPUs,_with_the_last_two_starting_from_r²SCAN's_orbitals": {"the start in PBEsol": 265, "r²SCAN": 301, "LAK": 299, "HSE06": 2612}, "run_times": ["r²SCAN ground state, with core levels and field gradients, in VASP, 2 runs (168 to 169 atoms): 622 to 762 s each on 16 vCPUs (AMD EPYC).", "single points with a core hole in r²SCAN, then LAK, then HSE06, in VASP, 3 runs (169 atoms): 3,018 to 3,741 s each on 16 vCPUs (AMD EPYC, Intel Xeon).", "LAK ground state, with core levels and field gradients, in VASP (169 atoms): 641 s on 16 vCPUs (AMD EPYC).", "HSE06 ground state, with core levels and field gradients, in VASP (169 atoms): 3,081 s on 16 vCPUs (AMD EPYC)."]}